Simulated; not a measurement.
{"formula": "Sr3Cu2As4", "space_group": "C2/m", "property": "optical response and colour of a metal", "method": {"name": "r²SCAN", "program": "dft", "known_error": "In our tests on 21 metals, its reflectance near 633 nm missed the measured one by 4 percentage points in the median, but by 19 to 28 in copper, TiN and AuAl₂, and in an earlier test by 38 in VN."}, "notes": ["The spectrum is that of independent particles, without local fields or spin–orbit coupling. The free electrons' damping isn't calculated, but taken as 0.1 eV. The transitions between bands are smeared by 0.1 eV, and their lifetimes, which would smooth peaks and dips, are left out.", "A reflectance is a flat surface's at normal incidence, and the colour is that of its mirror reflection in daylight. They and ε are means over polarisations. The film is free-standing and has that mean ε, and the sunlight is AM1.5G. The sphere is far smaller than the wavelength, and a value for a range is a mean over photon energy.", "r²SCAN puts the filled d bands of Cu too high, so any transitions from them begin too low, in a true metal by some tenths of an eV."], "caution": "The crystal's structure or ground state is in some doubt; see the notes after the results.", "values": {"unscreened_plasma_energy_of_free_electrons_eV": null, "polarisation_of_plasmon_and_onset": "none, as they are those of the mean ε", "lowest_plasmon_eV": null, "interband_onset_eV": null, "reflectance_percent": {"450 nm": 43, "550 nm": 44, "633 nm": 42, "650 nm": 42}, "permittivity_at_633_nm": {"ε1": 8.0, "ε2": 13}, "interband_ε2": {"0.5 eV": 18, "0.75 eV": 16, "1 eV": 18, "1.25 eV": 17, "1.5 eV": 13, "2 eV": 14, "3 eV": 11, "5 eV": 6.0}, "colour_CIELAB": {"L*": 72, "a*": -1, "b*": 1, "C*": 1}, "sunlight_absorbed_by_an_opaque_piece_percent": 57, "daylight_through_a_10_nm_film_percent": 32, "width_of_hyperbolic_range_eV": 0.0, "absorption_of_a_small_sphere_in_water_um2_per_um3": {"400 to 700 nm": 14, "700 to 1350 nm": 4.1}, "mean_interband_ε2_from_800_to_2500_nm": 16}, "structure": {"cell": {"a": 11.717, "b": 4.253, "c": 8.829, "beta": 102.44}, "sites": [["Sr", "2a", 0, 0, 0], ["Sr", "4i", 0.3562, 0, 0.34], ["Cu", "4i", 0.3713, 0, 0.7253], ["As", "4i", 0.0831, 0, 0.3623], ["As", "4i", 0.2833, 0, 0.9416]], "relaxed_in": "r²SCAN", "starting_structure": "a calculated one from the Alexandria database"}, "ground_state": {"method": "r²SCAN", "program": "dft", "energy_above_hull_meV_per_atom": 45, "magnetic_order": "none"}, "notes_on_the_results": {"notes": ["In this method it is a semimetal, whose few free carriers depend on how the Fermi level is smeared. Their plasma energy comes out about 1.1 eV (1.6 along b, 0.9 at 34° from a and 0.4 at 47° from c), which is too rough to count as a value, and the plasmon gets none either.", "Up to 8 eV, the mean ε₂ of the transitions between bands has a local peak of 19 at 1.1 eV. It is already over 1 at 0.3 eV, the lowest energy that is looked at, so no onset is given.", "At 633 nm, by axis, ε is 5.8 + 19i at 34° from a, 6.7 + 16i along b and 12 + 6.1i at 46° from c. Depending on the polarisation, the reflectance runs from 33 to 48%, a contrast of 15 points.", "The absorption of a small sphere of it in water has no strong, clear peak between 0.5 and 5 eV, but rises to 60 μm² per μm³ by 5 eV. The sphere's plasmon needs ε₁ near −3.5 and a small ε₂.", "From 2.18 eV to 5.08 eV, ε₁ is negative for one polarisation and positive for another, and that is the widest of several such stretches. But to count as hyperbolic it has to be larger in size than ε₂ in both, and no such range is 0.05 eV wide. Within that stretch it comes nearest at 4.52 eV, where ε is −2.2 + 6.6i along b and 4.1 + 6.8i at 38° from a.", "The remaining notes are on the crystal's structure and ground state.", "The ground state's bands, in r²SCAN, touch or overlap only slightly, and that functional can close a real gap."]}, "run_times": {"this_property": ["r²SCAN single point with independent-particle optics (9 atoms, 300 k-points, 140 bands, k·p interpolation between the k-points): 2.5 min on 4 vCPUs (AMD EPYC)."]}}